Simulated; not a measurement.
{"formula": "ScTiRu2", "space_group": "P4/mmm", "property": "relaxed structure and formation energy", "method": {"name": "r²SCAN", "program": "dft", "known_error": "On alloys and other crystals with few anions or none in our tests, it missed measured formation enthalpies by 0.05 eV per atom and volumes by 1.5% on average. Its competing phases and elements may have used any of our builds. Put on one zero, their energies agreed within 0.13 meV per atom in nine of ten, but about one magnetic run in fifty ended in another state."}, "notes": ["A learned potential took the relaxation's first steps, and DFT finished it. No distortion of lower symmetry was looked for, except any that an order of spins or orbitals brings, so the crystal may be unstable against one.", "The hull is built from a list of measured and predicted phases of these elements, in the same method. Most of those were relaxed by a learned potential and then loosely by DFT, which in a few left the potential's cell as it was.", "In our tests the cohesive energies of 22 transition metals missed by 0.4 eV per atom on average, and a compound carries its elements' errors in proportion.", "The states at the Fermi level are averaged over about 0.1 eV.", "The formation energy is relative to hcp Sc (ferromagnetic in r²SCAN, unlike the real metal; the moments lower that metal by about 40 meV per Sc atom), ω-Ti (lower in r²SCAN than its usual form) and hcp Ru."], "structure": {"cell": {"a": 4.423, "c": 3.118}, "sites": [["Sc", "1a", 0, 0, 0], ["Ti", "1c", 0.5, 0.5, 0], ["Ru", "2e", 0, 0.5, 0.5]], "relaxed_in": "r²SCAN", "before_relaxation": {"source": "a calculated one from the Alexandria database", "space_group": "P4/mmm", "cell": {"a": 4.443, "c": 3.14}, "sites": [["Sc", "1a", 0, 0, 0], ["Ti", "1c", 0.5, 0.5, 0], ["Ru", "2e", 0, 0.5, 0.5]]}}, "values": {"formation_energy_eV_per_atom": -0.697, "energy_above_hull_meV_per_atom": 28, "cohesive_energy_eV_per_atom": 6.02, "band_gap_eV": 0.0, "states_at_fermi_level_per_eV_per_atom": 0.44, "unenhanced_sommerfeld_coefficient_mJ_per_K2_per_mol_of_atoms": 1.03, "density_g_per_cm3": 8.03, "volume_Å3_per_atom": 15.25, "magnetic_order": "none", "dimensions_of_bonding": 3, "is_polar": false, "nearest_neighbours_Å": {"Sc–Ru": 2.71, "Ti–Ru": 2.71}, "neighbours": {"Sc": "8 Ru at 2.71 Å, 2 Sc at 3.12 Å and 4 Ti at 3.13 Å", "Ti": "8 Ru at 2.71 Å, 2 Ti at 3.12 Å and 4 Sc at 3.13 Å", "Ru": "4 Sc at 2.71 Å, 4 Ti at 2.71 Å and 6 Ru (2 at 3.12 and 4 at 3.13 Å)"}, "lowest_mixture_of_other_formulas": [{"formula": "ScTi2Ru3", "space_group": "P4/mmm", "share_of_atoms": 0.75, "formation_energy_eV_per_atom": -0.773, "structure_is_from": "OQMD"}, {"formula": "ScRu", "space_group": "Pm-3m", "share_of_atoms": 0.25, "formation_energy_eV_per_atom": -0.559, "structure_is_from": "the Materials Project"}], "energy_above_that_mixture_meV_per_atom": 23}, "notes_on_the_results": {"notes": ["The crystal lies 28 meV per atom above another structure of this formula, one from OQMD in space group P4/mmm too but with its atoms arranged differently. That structure has a formation energy of −0.725 eV per atom and 15.3 Å³ per atom, and is listed with 4 atoms in its primitive cell. On its own mesh of k-points, that structure's gap is zero in r²SCAN.", "No lower state came from starting with parallel or opposed spins."]}, "run_times": {"relaxation_and_ground_state": ["The learned potential PET-MAD, first guess at the structure, which DFT may not use (4 atoms): 14 s on 4 vCPUs (AMD EPYC).", "r²SCAN single point, 10 runs: from 3 s (4 atoms, 512 k-points, light settings) to 25 s (8 atoms, 256 k-points, spin-polarised, light settings) on 4 vCPUs, summing to 1.7 min.", "r²SCAN relaxation (4 atoms, 588 k-points, 5 steps): 14 s on 4 vCPUs (Intel Xeon).", "r²SCAN relaxation (4 atoms, 3,388 k-points, 4 steps): 9 s on 16 vCPUs (AMD EPYC).", "r²SCAN single point with band energies (4 atoms, 700 k-points, bands at 328 k-points): 15 s on 4 vCPUs (Intel Xeon).", "Together these used 12 vCPU-minutes."]}}